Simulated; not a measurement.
{"formula": "CaMoO4", "space_group": "I4_1/a", "property": "the elastic constants, and the bulk, shear and Young's moduli", "method": {"name": "small strains, starting from the crystal as relaxed in BEEF-vdW", "program": "VASP 6.6.1", "run_in": "BEEF-vdW", "as_run": ["VASP strained the relaxed crystal, in BEEF-vdW."], "in_general": "The cell is strained slightly along each independent direction, its atoms are relaxed, and the elastic constants are read from the stresses, in the ground state's own method and magnetic order. The moduli are Hill's means for a dense polycrystal at 0 K. They say how a perfect crystal gives at first, and nothing of when it yields or breaks. Our DFT code, VASP or ABINIT gives the forces and stresses, and our own scripts fit the constants to them. Outside our DFT code they also relax the atoms, and they correct VASP's stress for its cutoff."}, "notes": ["VASP strained the relaxed crystal, in BEEF-vdW."], "values": {"bulk_modulus_in_GPa": 67, "shear_modulus_in_GPa": 34, "Young's_modulus_in_GPa": 86}, "structure": {"origin_choice": 2, "cell": {"a": 5.311, "c": 11.67}, "sites": [["Ca", "4a", 0, 0.25, 0.125], ["Mo", "4b", 0, 0.25, 0.625], ["O", "16f", 0.1444, 0.0068, 0.708]], "relaxed_in": "BEEF-vdW", "starting_structure": "a measured one from the Crystallography Open Database"}, "notes_on_the_results": {"notes": ["Elastic constants in GPa (atoms relaxed under strains of about 1%, x along a and y in the plane of a and b): C₁₁ = 123, C₁₂ = 45.3, C₁₃ = 42.3, C₃₃ = 103, C₄₄ = 30.2, C₆₆ = 36.6, C₁₆ = −7.8.", "A polycrystal, by Hill's mean: bulk modulus 67.4 GPa, shear modulus 33.6 GPa, Young's modulus 86.4 GPa, Poisson's ratio 0.29."]}, "run_times": {"this_calculation": ["The learned potential PET-OMat, finite-difference Hessian to precondition DFT's relaxation, 5 runs (12 atoms): 10 to 12 s each on 4 vCPUs, summing to 56 s.", "VASP, BEEF-vdW relaxation in a fixed cell for the elastic constants, 5 runs (12 atoms, 128 k-points): from 1.8 min (2 steps) to 8.8 min (4 steps) on 16 vCPUs, summing to 27 min.", "Together these used 7.3 vCPU-hours."]}}